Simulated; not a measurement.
{"formula": "Li2HgSiTe4", "space_group": "I-42m", "property": "effective masses", "method": {"name": "r²SCAN+rVV10 without spin–orbit coupling or phonons, as the bare bands' conductivity masses, averaged over each edge's carriers at 300 K", "program": "The DFT code and BoltzTraP2 26.3.1", "known_error": "In our tests against HSE06 with spin–orbit coupling, r²SCAN's mean masses were 8% off for the electrons of 12 semiconductors and 13% off for the holes of nine, which were mostly too light."}, "notes": ["A carrier's mass is the harmonic mean over directions.", "The distance to the next band is the least at one k-point, among the states within 0.1 eV of the edge.", "Spin–orbit coupling on its heavy atoms can change the masses markedly.", "Spin–orbit coupling splits a degenerate valence top, and can make the holes' density-of-states mass lighter.", "The remaining notes are on the crystal's structure and ground state.", "Without spin–orbit coupling, a narrow gap in r²SCAN+rVV10 of a compound of Sb, Te, Hg or Tl can be too wide as well as too narrow.", "With spin–orbit coupling a gap in r²SCAN+rVV10 is usually too narrow, so it needn't be nearer the real one than the gap without."], "structure": {"cell": {"a": 6.192, "c": 12.497}, "sites": [["Li", "4d", 0, 0.5, 0.25], ["Hg", "2a", 0, 0, 0], ["Si", "2b", 0, 0, 0.5], ["Te", "8i", 0.226, 0.226, 0.3753]], "relaxed_in": "r²SCAN+rVV10", "starting_structure": "a calculated one, made by putting other elements into a structure from the Materials Project or the Crystallography Open Database and relaxing it with the learned potential PET-OMat"}, "values": {"electron_mass_mₑ": 0.18, "electron_masses_by_direction_mₑ": {"in the ab plane": 0.15, "along c": 0.29}, "electron_density_of_states_mass_mₑ": 0.21, "effective_density_of_conduction_states_at_300_K_per_cm3": 2.4e+18, "conduction_bottom_at": "Γ", "distance_to_the_next_conduction_band_eV": 1.08, "hole_mass_mₑ": 0.9, "hole_masses_by_direction_mₑ": {"in the ab plane": 0.76, "along c": 1.5}, "hole_density_of_states_mass_mₑ": 3.2, "effective_density_of_valence_states_at_300_K_per_cm3": 1.4e+20, "valence_top_at": "Γ", "distance_to_the_next_valence_band_eV": 0.0}, "ground_state": {"method": "r²SCAN+rVV10", "program": "dft", "energy_above_hull_meV_per_atom": 12, "magnetic_order": "none"}, "notes_on_the_results": {"notes": ["Two bands meet at the valence top, to within 5 meV."]}, "run_times": {"this_property": ["r²SCAN+rVV10 single point with band energies (8 atoms, 36 k-points, bands at 30 k-points): 8 s on 4 vCPUs (AMD EPYC).", "r²SCAN+rVV10 single point with band energies, 5 runs (8 atoms, 36 k-points): from 9 s (bands at 181 k-points) to 16 s (bands at 320 k-points) on 16 vCPUs, summing to 62 s.", "BoltzTraP2, band interpolation and Boltzmann transport (8 atoms, 5 bands, 683 irreducible k-points): 16 s on 4 vCPUs (Intel Xeon).", "Together these used 18 vCPU-minutes."]}}